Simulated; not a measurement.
{"formula": "CaTi3Bi4", "space_group": "Fmmm", "property": "orbital make-up of the electronic states", "method": {"name": "r²SCAN, with Löwdin's projections of the states", "program": "our DFT code", "known_error": "In our tests on 61 crystals, our DFT code and VASP agreed within 0.05 eV on a centre and 1 point on a share nine times in ten, but another choice of orbitals often changes a share by 10 to 60% of itself, and typically moves a centre by 0.1 eV, or by 0.3 for an early metal's d and 0.7 for a metal's p."}, "notes": ["Our DFT code projects the states on free atoms' orbitals, made orthogonal by Löwdin's method, and our own script averages over energy, so counts and shares are approximate.", "A shell's centre is the mean energy of the middle 80% of its filled states, over all its element's atoms, and its marks are the means around their 10% and 90% points. Its count includes its share of the bonds, so a formally empty shell has one too.", "Energies are from the Fermi level, and states are counted down to −17 eV. A shell may have gaps between its marks, so its centre is a mean and needn't be a level. Weight in a distant band can pull a mark far out, and the centre too.", "Densities of states are of both spins, and are converged to about 5%, except beside narrow peaks and in dips. Those at the Fermi level are averaged over about 0.1 eV, so beside a steep edge they take in its tail.", "The rest of the states lies in shells that aren't named, such as most elements' outer s, or in no orbital, as between the atoms. Most metals' empty p shells aren't projected on, so their neighbours' counts and shares take in part of that weight.", "The empty d shell of Ca is projected on for the shares, and not for the counts.", "The d shell of Ca is wide enough to take in part of the neighbours' states, so its weight at the Fermi level can be too high.", "These states are calculated without spin–orbit coupling, which would split Bi 6p."], "structure": {"cell": {"a": 5.941, "b": 10.398, "c": 25.268}, "sites": [["Ca", "8i", 0, 0, 0.1951], ["Ti", "8i", 0, 0, 0.4097], ["Ti", "16j", 0.25, 0.25, 0.0935], ["Bi", "8h", 0, 0.3302, 0], ["Bi", "8i", 0, 0, 0.0681], ["Bi", "16m", 0, 0.1601, 0.3155]], "relaxed_in": "r²SCAN", "starting_structure": "a calculated one from the Open Quantum Materials Database"}, "values": {"filled_shells": {"Ti 3d": {"electrons_per_atom": 3.0, "centre_eV": -1.33, "lower_mark_eV": -4.1, "upper_mark_eV": -0.3}, "Bi 6s": {"electrons_per_atom": 1.8, "centre_eV": -11.09, "lower_mark_eV": -12.2, "upper_mark_eV": -7.8}, "Bi 6p": {"electrons_per_atom": 3.7, "centre_eV": -2.78, "lower_mark_eV": -4.8, "upper_mark_eV": -0.9}}, "states_at_the_fermi_level_per_eV_per_atom": 0.34, "mean_states_per_eV_per_atom_in_ranges_from_the_fermi_level": {"−1.5 to 0 eV": 0.77, "−0.3 to 0 eV": 0.5, "0 to 0.3 eV": 0.28, "0 to 1.5 eV": 0.74}, "shares_at_the_fermi_level_percent": {"Ti 3d": 73, "Bi 6p": 19, "Ca 3d": 4, "Bi 6s": 1, "the rest": 4}, "states_at_the_fermi_level_per_eV_per_atom_of_its_element": {"Ca 3d": 0.099, "Ti 3d": 0.66, "Bi 6s": 0.005, "Bi 6p": 0.13}}, "ground_state": {"method": "r²SCAN", "program": "our DFT code", "energy_above_hull_meV_per_atom": 0, "magnetic_order": "none"}, "notes_on_the_results": {"notes": ["Within 1.5 eV of the Fermi level the density of states, per eV and atom and averaged over about 0.1 eV, is highest (1.33) at +1.40 eV. Within 1.5 eV of the Fermi level it is lowest (0.27) at +0.20 eV."]}, "run_times": {"this_property": ["Our DFT code, r²SCAN single point with density of states, 2 runs (16 atoms, 7×7×7 k-mesh, 13×13×13 k-mesh for the density of states): 80 s to 1.8 min each on 16 vCPUs (AMD EPYC).", "Of these, the runs added for the analysis of the shells (methods run: r²SCAN) used 29 vCPU-minutes.", "Of these, the runs added for the analysis of the Fermi level (methods run: r²SCAN) used 21 vCPU-minutes.", "A calculation may also rest on runs that weren't added for it."]}}